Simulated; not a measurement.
{"film": "amorphous SiBCN with 8% H", "guest": "Cu", "method": "Plane-wave PAW DFT in our DFT code, at Γ, in fixed periodic cells with one added atom of the guest. Many starts were proposed by a learned potential, and r²SCAN found every structure here, with a cutoff of 330 eV, coarse grids and a held total spin. Energies are single points at those structures, with a free spin and the program's search for lower electronic states, in r²SCAN, r²SCAN+rVV10 and PBEsol at 570 eV, and in HSE06 and DD-PBE0 at 510 eV. (The cutoffs are smooth, and the program's warnings quote their upper ends, 10% higher.) Another method may prefer another site, spin or path than r²SCAN's. DD-PBE0 is PBE0 with 1/ε∞ of exact exchange, here 0.27. A full shell with a wide gap was tested for a magnetic state only in r²SCAN. There is no spin–orbit coupling, and no thermal or zero-point term. A cell's highest filled and lowest empty Kohn–Sham levels are given where they lie at the guest, shifted for its images, which can put them outside the gap.", "cells": "The film is modelled by 5 periodic cells, with no surface, which were chosen from 12 for a low energy and a wide gap. Each was built from chosen groups, with no dangling bond, by Wooten, Winer and Weaire's bond switching on our own rough springs, at a chosen 2.3 g/cm³, so its chemistry is assumed, and a deposited film has more defects. The learned potential PET-MAD-S 1.6 then relaxed each, with or without a brief anneal, and kept whichever of 20 or more local disturbances lowered it, and r²SCAN+rVV10 relaxed it to zero stress. This record uses 3 of them. Once relaxed, the first has a threefold Si, a twofold B and two threefold C, and the second a twofold N.", "check_against_measurements": "We found no measured energy of solution or charge level to check these against. Ten ions' bonds in silica, two silicate glasses and As₂Se₃ were a mean of 3.7% from those in X-ray absorption, and mostly too long, which missed our mark of 3%. The measured ions have compensating charges nearby, which these lack, and six are in a glass of another composition.", "known_errors": "Cells scatter by a median 0.14 eV, and in 10 trials another seed's first search moved the stablest energy by a mean of 0.15 eV (each about 6% of a typical one), and at worst by 0.65 eV. In cells four times as large, 9 energies at charge +1 moved by a mean of 0.02 eV (about 1%), 16 at +2 by 0.10 eV (2%), and 10 at higher charges by 0.25 eV (5%), and at worst by 0.53 eV. About a tenth of charged sites have a potential that is centred away from the guest, and can be further off. VASP's r²SCAN, at the same structures, differed from 21 energies of solution by a mean of 0.04 eV (1.5%). A search twice as hard found a site over 0.1 eV lower for 16 of 81 charges, and ended that much higher for 3. Real films have rarer and deeper sites, and other defects, than a few small cells do, and their density may differ.", "film_alone": {"atoms_in_a_cell": {"Si": 28, "B": 24, "N": 54, "C": 8, "H": 10}, "density_g_per_cm3": 2.4, "r²SCAN_permittivity_at_Γ_as_a_median_of_three_cells": {"static": 6.78, "optical": 3.76}, "gap_at_Γ_eV": {"r²SCAN": 2.57, "r²SCAN+rVV10": 2.55, "PBEsol": 2.1, "HSE06": 3.32, "DD-PBE0": 4.23}, "flaws_summed_over_these_cells": {"Si with 3 bonds": 1, "Si with 5 bonds": 1, "B with 2 bonds": 1, "N with 4 bonds": 4, "C with 3 bonds": 2, "N with 2 bonds": 1, "B with 4 bonds": 2}}, "definitions": "An energy of solution is that of moving one atom from its own crystal (fcc Cu, relaxed in each semilocal method on a dense mesh), or from the vacuum, to the lowest site found in a cell. Any electrons go to or from the middle of that method's gap. A real contact sets another Fermi level, and each eV higher adds the charge × 1 eV, so a negative energy needn't mean that the metal dissolves. A charge is the whole cell's, and needn't be the guest's oxidation state. Its images are corrected by Kumagai and Oba's scheme. Charges from −1 to +2 were tried. A learned potential relaxed over 100 starts in a cell, in its voids and its bonds, and at each charge r²SCAN relaxed the lowest few and some others. In cell 3 r²SCAN also started from low sites found there for Zn. The guest replaces no atom, so a slow reaction with the film could end lower. A charge has values only if r²SCAN leaves no loose electron, hole or spin in the film in at least half of the cells, though the film's own bonds may take up or give a pair of electrons. A level under 0 or over the gap lies in a band. Two of the film's atoms count as bonded up to 0.33 Å over their covalent radii's sum, unless both are Si, Ge, B or P and they share two or more N, O or C neighbours. A bond is listed as broken or made only if their distance also changes by over 0.5 Å, and a metal's contacts with metals, Si or Ge aren't listed.", "stablest_charge_at_mid-gap": {"r²SCAN": "−1", "r²SCAN+rVV10": "−1", "PBEsol": "−1", "HSE06": "−1", "DD-PBE0": "−1"}, "its_mean_energy_of_solution_eV": {"from_its_crystal": {"r²SCAN": 0.03, "r²SCAN+rVV10": 0.02, "PBEsol": 0.31}, "from_the_free_atom": {"r²SCAN": -3.86, "r²SCAN+rVV10": -4.12, "PBEsol": -3.77, "HSE06": -2.87, "DD-PBE0": -2.85}}, "references'_moments_μB": {"the_free_atom": 1.0}, "mean_charge_levels_over_the_valence_edge_eV": {"r²SCAN": {"+2/+1": 0.35, "+1/−1": 0.93}, "r²SCAN+rVV10": {"+2/+1": 0.34, "+1/−1": 0.93}, "PBEsol": {"+2/+1": 0.02, "+1/−1": 0.9}, "HSE06": {"+2/+1": 0.76, "+1/−1": 1.59}, "DD-PBE0": {"+2/+1": 1.23, "+1/−1": 2.07}}, "methods_agree_on": {"the_stablest_charge": true, "the_sign_from_its_crystal": true, "the_sign_from_the_free_atom": true}, "by_charge": {"−1": {"mean_from_its_crystal_eV": {"r²SCAN": 0.03, "r²SCAN+rVV10": 0.02, "PBEsol": 0.31}, "mean_from_the_free_atom_eV": {"r²SCAN": -3.86, "r²SCAN+rVV10": -4.12, "PBEsol": -3.77, "HSE06": -2.87, "DD-PBE0": -2.85}, "r²SCAN_lowest_sites": {"cell 1": {"from_its_crystal_eV": 0.39, "charge_correction_in_that_eV": 0.27, "film's_bonds_changed": {"broken": {"Si–N": 1, "Si–C": 1, "B–C": 1}, "made": {"Si–C": 1, "B–N": 1}}, "neighbours_Å": "N 1.98, C 2.10, N 2.18, Si 2.22, Si 2.33", "guest's_Bader_charge_e": 0.14, "cell's_moment_μB": 0, "highest_filled_level": {"over_the_film's_valence_edge_eV": 1.28, "share_on_the_guest": 0.28}, "atoms_within_3.6_Å_of_the_guest_xyz": "N 0.05 -1.24 -1.55; C -1.85 0.43 0.88; N 0.86 -1.58 1.23; Si 0.82 1.37 -1.53; Si 1.40 1.66 0.84; B -2.26 -1.04 0.87; B 1.37 -0.81 2.35; Si -1.00 -2.47 -1.16; B 1.28 -1.80 -1.91; B -0.16 -2.62 1.40; N 2.18 0.35 2.00; N -2.37 -1.89 -0.38; B 1.91 -2.35 0.48; Si -2.75 1.28 -0.60; N 1.92 2.37 -0.70; N 0.10 2.86 1.29; H 3.33 0.07 -0.53; N 2.23 -2.37 -0.93; N -0.36 1.98 -2.78; N 1.63 0.77 -2.92; N -0.39 -3.44 0.23; Si -2.05 1.55 2.52"}, "cell 2": {"from_its_crystal_eV": -0.85, "charge_correction_in_that_eV": 0.19, "film's_bonds_changed": {"broken": {"Si–N": 2, "B–N": 1}, "made": {"Si–N": 1}}, "neighbours_Å": "N 1.88, N 1.92", "guest's_Bader_charge_e": 0.62, "cell's_moment_μB": 0, "highest_filled_level": {"over_the_film's_valence_edge_eV": 0.71, "share_on_the_guest": 0.48}, "atoms_within_3.6_Å_of_the_guest_xyz": "N -0.63 -1.76 0.24; N 0.54 1.53 -1.02; B 1.10 2.11 0.14; H -1.12 1.74 -1.46; N 0.82 0.08 2.62; B 0.19 -2.76 -0.32; Si 1.58 0.85 -2.23; B -2.13 0.92 1.83; N 1.17 -0.81 -2.62; N 1.68 -2.52 -0.38; H 0.21 -0.96 -2.90; Si -1.80 -2.25 1.35; N -1.12 1.85 2.34; N -2.10 1.66 -1.81; Si 3.00 1.56 0.61; N 0.55 3.26 0.97; Si 1.04 -1.61 2.94; B 2.23 0.18 2.72; C -2.36 -0.68 2.53; N -3.11 1.47 0.90"}, "cell 3": {"from_its_crystal_eV": 0.57, "charge_correction_in_that_eV": 0.22, "film's_bonds_changed": {"broken": {"Si–N": 3, "B–N": 2, "B–C": 1}, "made": {"Si–Si": 1, "Si–N": 1, "B–N": 2}}, "neighbours_Å": "N 1.92, N 1.98, B 2.28, N 2.61", "cell's_moment_μB": 0, "atoms_within_3.6_Å_of_the_guest_xyz": "N 1.03 -1.28 -0.99; N -1.26 1.07 1.09; B 0.99 -1.36 1.53; H -1.72 1.71 0.44; N -1.29 -0.65 -2.18; N 0.48 -0.52 2.54; Si -2.36 -0.29 1.28; H 2.19 1.41 1.15; Si 0.11 -1.74 -2.29; Si 2.62 -1.21 -0.50; N 2.41 -1.19 1.17; N 0.23 -2.64 1.35; B -2.40 -1.24 -1.42; N -3.00 -0.60 -0.27; N -1.84 -1.64 2.20; B -1.42 1.83 2.48; B -1.14 -2.78 1.67; B 0.62 0.70 3.33; B 2.51 1.23 -2.06; N 3.21 0.10 -1.43; H 0.68 -3.37 0.82; N 1.42 1.08 -3.10"}}}, "+1": {"mean_from_its_crystal_eV": {"r²SCAN": 0.75, "r²SCAN+rVV10": 0.7, "PBEsol": 0.61}, "mean_from_the_free_atom_eV": {"r²SCAN": -3.15, "r²SCAN+rVV10": -3.43, "PBEsol": -3.46, "HSE06": -2.74, "DD-PBE0": -2.76}, "r²SCAN_lowest_sites": {"cell 1": {"from_its_crystal_eV": 0.16, "charge_correction_in_that_eV": 0.06, "film's_bonds_changed": {"broken": {"Si–N": 2, "Si–C": 2}, "made": {"Si–C": 1, "Si–N": 2, "C–N": 1}}, "neighbours_Å": "C 1.97, N 1.98, B 2.19, Si 2.26, N 2.43, Si 2.65", "guest's_Bader_charge_e": 0.3, "cell's_moment_μB": 0, "highest_filled_level": {"over_the_film's_valence_edge_eV": 0.35, "share_on_the_guest": 0.19}, "atoms_within_3.6_Å_of_the_guest_xyz": "C -1.88 0.57 -0.13; N 1.19 -1.48 0.53; B -1.96 -0.96 -0.15; Si 1.72 1.40 0.41; N 0.52 -0.81 -2.23; B 0.09 -2.43 0.60; N -1.96 0.93 1.32; B 1.82 -0.83 1.67; Si 0.82 0.95 -2.34; B -1.92 -0.34 2.03; N 1.86 1.84 -1.29; N -2.10 -1.70 -1.40; Si -0.65 -2.17 -2.03; N 2.76 0.19 1.27; B 2.17 -2.29 -0.24; C -2.50 -1.59 1.26; N -0.07 -3.16 -0.67; N -0.43 -2.80 1.88; N -0.29 3.32 0.73; Si -1.52 2.54 1.76; N -1.14 -0.55 3.23; Si -2.70 1.58 -1.53; B 1.68 -1.61 -2.65"}, "cell 2": {"from_its_crystal_eV": 0.89, "charge_correction_in_that_eV": 0.15, "film's_bonds_changed": {"broken": {"Si–C": 1, "Si–N": 1, "B–C": 1, "B–N": 1}, "made": {"B–N": 3}}, "neighbours_Å": "N 1.90, C 1.93", "guest's_Bader_charge_e": 0.51, "cell's_moment_μB": 0, "highest_filled_level": {"over_the_film's_valence_edge_eV": 0.43, "share_on_the_guest": 0.06}, "atoms_within_3.6_Å_of_the_guest_xyz": "N 0.95 -1.11 1.23; C -0.45 1.28 -1.37; H 0.90 -0.76 2.19; Si 2.51 -0.46 0.49; B 0.80 1.10 -2.23; B -0.85 2.51 -0.61; N -1.03 -1.34 -2.15; Si -1.59 0.28 -2.30; C 2.68 -1.16 -1.14; N 0.88 -0.07 -3.02; B 0.19 -1.33 -2.86; N -2.04 2.48 0.22; Si 0.71 -2.88 1.25; N 2.88 1.19 1.02; N -3.05 0.29 -1.39; H 2.76 1.92 0.32"}, "cell 3": {"from_its_crystal_eV": 1.19, "charge_correction_in_that_eV": 0.23, "film's_bonds_changed": "none", "neighbours_Å": "N 1.94, N 1.98, N 2.42, N 2.48, B 2.53", "guest's_Bader_charge_e": 0.62, "cell's_moment_μB": 0, "highest_filled_level": {"over_the_film's_valence_edge_eV": -0.02, "share_on_the_guest": 0.65}, "atoms_within_3.6_Å_of_the_guest_xyz": "N -0.39 1.82 -0.55; N -0.02 -1.92 0.46; H 0.31 1.97 -1.27; N -2.38 0.23 -0.37; N -0.15 -1.25 -2.13; B -1.73 1.31 -1.29; B -2.24 0.36 1.11; Si -0.70 -2.50 -1.09; B 1.35 -2.48 0.25; H 1.20 1.68 2.05; N -2.08 -0.84 1.95; C 2.16 -1.87 -1.12; Si -1.11 -2.26 1.76; Si 0.00 3.13 0.62; B 1.16 -1.86 -2.38; N -1.52 0.69 -2.79; N 1.36 2.57 1.58; B -0.90 -0.53 -3.16; B 3.17 -0.62 -0.97; N -2.54 1.59 1.86"}}}, "+2": {"mean_from_its_crystal_eV": {"r²SCAN": 1.68, "r²SCAN+rVV10": 1.64, "PBEsol": 1.65}, "mean_from_the_free_atom_eV": {"r²SCAN": -2.22, "r²SCAN+rVV10": -2.5, "PBEsol": -2.43, "HSE06": -1.84, "DD-PBE0": -1.87}, "r²SCAN_lowest_sites": {"cell 1": {"from_its_crystal_eV": 1.14, "charge_correction_in_that_eV": 0.58, "film's_bonds_changed": {"broken": {"Si–N": 2, "Si–C": 2}, "made": {"Si–C": 1, "Si–N": 2, "C–N": 1}}, "neighbours_Å": "N 1.97, C 1.98, N 2.23, B 2.30, Si 2.34, Si 2.51", "guest's_Bader_charge_e": 0.37, "cell's_moment_μB": 1.0, "guest's_Hirshfeld_moment_μB": 0.19, "highest_filled_level": {"over_the_film's_valence_edge_eV": -0.34, "share_on_the_guest": 0.18}, "lowest_empty_level": {"over_the_film's_valence_edge_eV": 0.3, "share_on_the_guest": 0.2}, "atoms_within_3.6_Å_of_the_guest_xyz": "N 1.14 -1.44 0.72; C -1.89 0.61 0.05; N 0.45 -0.79 -2.03; B -2.10 -0.93 0.03; Si 1.70 1.48 0.62; Si 0.74 0.99 -2.18; B 0.08 -2.47 0.80; N -1.98 0.95 1.50; B 1.75 -0.82 1.88; N 1.78 1.85 -1.09; Si -0.70 -2.17 -1.85; B -1.95 -0.32 2.21; N -2.14 -1.67 -1.21; N 2.66 0.25 1.50; B 2.13 -2.26 -0.04; N -0.13 -3.15 -0.46; C -2.54 -1.56 1.44; B 1.63 -1.58 -2.45; N -0.30 3.30 0.92; Si -2.76 1.61 -1.35; N -0.47 -2.79 2.08; Si -1.57 2.56 1.96"}, "cell 2": {"from_its_crystal_eV": 1.62, "charge_correction_in_that_eV": 0.7, "film's_bonds_changed": {"broken": {"Si–C": 1, "Si–N": 1, "B–C": 1, "B–N": 1}, "made": {"B–N": 3}}, "neighbours_Å": "N 1.90, C 1.92", "guest's_Bader_charge_e": 0.52, "cell's_moment_μB": 1.0, "guest's_Hirshfeld_moment_μB": 0.02, "highest_filled_level": {"over_the_film's_valence_edge_eV": -0.73, "share_on_the_guest": 0.42}, "lowest_empty_level": {"over_the_film's_valence_edge_eV": 0.83, "share_on_the_guest": 0.02}, "atoms_within_3.6_Å_of_the_guest_xyz": "N 0.95 -1.11 1.20; C -0.41 1.25 -1.40; H 0.89 -0.79 2.17; Si 2.49 -0.42 0.50; B 0.85 1.07 -2.22; B -0.83 2.49 -0.64; N -1.00 -1.37 -2.18; Si -1.56 0.25 -2.32; N 1.01 -0.16 -2.92; B 0.24 -1.38 -2.85; N -2.01 2.45 0.19; C 2.74 -1.16 -1.16; Si 0.72 -2.90 1.20; N 2.90 1.20 1.00; N -3.03 0.26 -1.41; H 2.78 1.93 0.31"}, "cell 3": {"from_its_crystal_eV": 2.27, "charge_correction_in_that_eV": 0.9, "film's_bonds_changed": {"broken": {"B–N": 1, "B–C": 1}, "made": {"B–N": 1}}, "neighbours_Å": "N 1.96, N 2.02, C 2.14, B 2.21", "guest's_Bader_charge_e": 0.7, "cell's_moment_μB": 1.0, "guest's_Hirshfeld_moment_μB": 0.23, "highest_filled_level": {"over_the_film's_valence_edge_eV": -0.86, "share_on_the_guest": 0.27}, "lowest_empty_level": {"over_the_film's_valence_edge_eV": 0.43, "share_on_the_guest": 0.21}, "atoms_within_3.6_Å_of_the_guest_xyz": "N -1.72 -0.90 -0.25; N 1.88 0.71 0.18; C 0.76 -1.47 1.35; B 1.73 -0.25 1.36; B -1.11 -1.64 -1.38; B -2.49 -0.16 -1.36; N -0.25 -2.69 -1.35; H -1.53 1.42 2.20; H 0.13 3.03 -0.09; Si -2.11 -2.02 1.08; H 1.76 -1.07 -2.50; B -0.15 -2.05 2.54; Si 3.06 0.44 -1.15; B 1.53 -2.79 1.11; N -1.99 -1.15 -2.47; N -1.52 -1.52 2.63; B -0.10 -3.45 -0.12; Si 2.41 2.57 -0.01; N -2.00 2.25 1.84; N 2.53 -0.11 2.48; N 2.45 -0.34 -2.58; N 0.98 3.44 0.27"}}}}, "charges_with_no_value": {"0": "In r²SCAN much of the spin lies in the film, away from the guest, in most or all of the cells."}, "doubts": ["Some of these results are doubtful; see the notes after them."], "notes_on_the_results": {"doubts": ["No lower charge than the stablest was tried.", "At charge −1 in cell 1, the guest binds to or undoes a flaw of the cell's own (C with 3 bonds, N with 4 bonds, Si with 3 bonds, Si with 5 bonds), which may hold some of the charge, and may be rarer in a real film.", "At charge −1 in cell 1, the film ends 0.18 eV lower in r²SCAN once the guest is taken out again, and that gain isn't counted.", "At charge −1 in cell 2, the guest binds to or undoes a flaw of the cell's own (N with 4 bonds), which may hold some of the charge, and may be rarer in a real film.", "At charge −1 in cell 2, a site that was lower only by the film's own settling was passed over.", "At charge −1 in cell 3, the guest binds to or undoes a flaw of the cell's own (B with 4 bonds), which may hold some of the charge, and may be rarer in a real film.", "At charge +1 in cell 1, the guest binds to or undoes a flaw of the cell's own (C with 3 bonds, Si with 3 bonds, Si with 5 bonds), which may hold some of the charge, and may be rarer in a real film.", "At charge +1 in cell 2, the guest binds to or undoes a flaw of the cell's own (N with 2 bonds), which may hold some of the charge, and may be rarer in a real film.", "At charge +1 in cell 2, the film ends 2.01 eV lower in r²SCAN once the guest is taken out again, and that gain isn't counted.", "At charge +2 in cell 1, the guest binds to or undoes a flaw of the cell's own (C with 3 bonds, Si with 3 bonds, Si with 5 bonds), which may hold some of the charge, and may be rarer in a real film.", "At charge +2 in cell 2, the guest binds to or undoes a flaw of the cell's own (N with 2 bonds), which may hold some of the charge, and may be rarer in a real film.", "At charge +2 in cell 2, the charge may only just stay at the guest, as it didn't in the search's first look, which can have been at another site.", "At charge +2 in cell 2, the film ends 2.01 eV lower in r²SCAN once the guest is taken out again, and that gain isn't counted.", "At charge +2 in cell 3, the guest binds to or undoes a flaw of the cell's own (B with 4 bonds), which may hold some of the charge, and may be rarer in a real film.", "At charge +2, the cells' sites rank quite differently in PBEsol than in r²SCAN, so the mean there is probably too high, and its levels unsure."]}, "run_times": ["the guest's starting places, by geometry alone, 3 runs: 10 to 11 s each on 4 vCPUs (AMD EPYC).", "relaxations with a learned potential, and not DFT, 24 runs (125 atoms): 6 to 27 s each on one shared H100.", "relaxations at each charge, in r²SCAN at the searches' cutoff, in our DFT code, 3 runs (125 atoms): 82 to 109 s each on one H200.", "relaxations at each charge, in r²SCAN at the searches' cutoff, in our DFT code, 8 runs (125 atoms): 48 to 798 s each on 4 vCPUs (AMD EPYC 9755, Intel Xeon).", "single points in r²SCAN, then r²SCAN+rVV10, then PBEsol, with the search for lower states, in our DFT code, 15 runs (124 to 125 atoms): 41 to 254 s each on 8 vCPUs (AMD EPYC, AMD EPYC 9755).", "single points in HSE06, then DD-PBE0, with the search for lower states, in our DFT code, 14 runs (124 to 125 atoms): 13 to 32 s each on one H200.", "relaxations of the film with the guest taken out, in r²SCAN at the searches' cutoff, in our DFT code, 7 runs (124 atoms): 72 to 608 s each on 4 vCPUs (AMD EPYC 9755, Intel Xeon).", "single points in r²SCAN, with the search for lower states, in our DFT code, 7 runs (124 atoms): 26 to 293 s each on 8 vCPUs (AMD EPYC, AMD EPYC 9755).", "single points in HSE06, then DD-PBE0, with the search for lower states, in our DFT code (125 atoms): 32 s on one H100.", "the free atom in r²SCAN, in our DFT code (1 atoms): 21 s on 8 vCPUs (AMD EPYC).", "the free atom in r²SCAN+rVV10, in our DFT code (1 atoms): 31 s on 8 vCPUs (AMD EPYC).", "the free atom in PBEsol, in our DFT code (1 atoms): 10 s on 8 vCPUs (AMD EPYC).", "the free atom in HSE06, in our DFT code (1 atoms): 35 s on 8 vCPUs (AMD EPYC).", "the free atom in DD-PBE0, in our DFT code (1 atoms): 33 s on 8 vCPUs (AMD EPYC).", "the guest's own crystal, relaxed in r²SCAN, in our DFT code (1 atoms): 8 s on 8 vCPUs (AMD EPYC).", "the guest's own crystal, relaxed in r²SCAN+rVV10, in our DFT code (1 atoms): 10 s on 8 vCPUs (AMD EPYC).", "the guest's own crystal, relaxed in PBEsol, in our DFT code (1 atoms): 7 s on 8 vCPUs (AMD EPYC)."]}